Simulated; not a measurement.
{"formula": "CsRb2AuO", "space_group": "P4/mmm", "property": "optical response and colour of a metal", "method": {"name": "r²SCAN+rVV10", "program": "dft", "known_error": "In our tests on 21 metals, its reflectance near 633 nm missed the measured one by 4 percentage points in the median, but by 19 to 28 in copper, TiN and AuAl₂, and in an earlier test by 38 in VN."}, "notes": ["The spectrum is that of independent particles, without local fields or spin–orbit coupling. The free electrons' damping isn't calculated, but taken as 0.1 eV. The transitions between bands are smeared by 0.1 eV, and their lifetimes, which would smooth peaks and dips, are left out.", "A reflectance is a flat surface's at normal incidence, and the colour is that of its mirror reflection in daylight. They and ε are means over polarisations. The film is free-standing and has that mean ε, and the sunlight is AM1.5G. The sphere is far smaller than the wavelength, and a value for a range is a mean over photon energy.", "r²SCAN+rVV10 puts the filled d bands of Au too high, so any transitions from them begin too low, in a true metal by some tenths of an eV."], "caution": "Some of these results are doubtful; see the notes after them.", "structure": {"cell": {"a": 5.458, "c": 5.707}, "sites": [["Cs", "1a", 0, 0, 0], ["Rb", "2e", 0, 0.5, 0.5], ["Au", "1c", 0.5, 0.5, 0], ["O", "1b", 0, 0, 0.5]], "relaxed_in": "r²SCAN+rVV10", "starting_structure": "a calculated one from the Alexandria database"}, "values": {"unscreened_plasma_energy_of_free_electrons_eV": null, "polarisation_of_plasmon_and_onset": "none, as they are those of the mean ε", "lowest_plasmon_eV": null, "interband_onset_eV": 0.38, "reflectance_percent": {"450 nm": 14, "550 nm": 12, "633 nm": 11, "650 nm": 11}, "permittivity_at_633_nm": {"ε1": 3.9, "ε2": 0.47}, "interband_ε2": {"0.5 eV": 1.5, "0.75 eV": 1.2, "1 eV": 0.97, "1.25 eV": 0.76, "1.5 eV": 0.53, "2 eV": 0.42, "3 eV": 0.85, "5 eV": 5.2}, "colour_CIELAB": {"L*": 42, "a*": -1, "b*": -3, "C*": 3}, "sunlight_absorbed_by_an_opaque_piece_percent": 88, "daylight_through_a_10_nm_film_percent": 91, "width_of_hyperbolic_range_eV": 0.0, "absorption_of_a_small_sphere_in_water_um2_per_um3": {"400 to 700 nm": 2.6, "700 to 1350 nm": 1.9}, "mean_interband_ε2_from_800_to_2500_nm": 0.96}, "ground_state": {"method": "r²SCAN+rVV10", "program": "dft", "energy_above_hull_meV_per_atom": 56, "magnetic_order": "none"}, "notes_on_the_results": {"notes": ["In this method it is a semimetal, whose few free carriers depend on how the Fermi level is smeared. Their plasma energy comes out about 0.5 eV (0.4 across c and 0.6 along c), which is too rough to count as a value, and the plasmon gets none either.", "Up to 8 eV, the mean ε₂ of the transitions between bands has local peaks of 1.5 at 0.6 eV, 5.0 at 4.1 eV, 5.4 at 5.0 eV and 1.5 at 7.6 eV. It first reaches 1 at 0.38 eV.", "Between 0.5 and 5 eV, a small sphere of it in water absorbs with its most prominent peak at 3.00 eV, where its cross-section for each volume is 4.1 μm² per μm³ and ε is 4.1 + 0.92i for the polarisation that absorbs most. By 5 eV that cross-section has risen further, to 48. The sphere's plasmon needs ε₁ near −3.5 and a small ε₂.", "From 5.27 eV to 5.46 eV, ε₁ is negative for one polarisation and positive for another, and that is the widest of several such stretches. But to count as hyperbolic it has to be larger in size than ε₂ in both, and no such range is 0.05 eV wide. Within that stretch it comes nearest at 5.36 eV, where ε is −0.17 + 3.8i across c and 0.33 + 2.9i along c.", "The remaining notes are on the crystal's structure and ground state.", "The ground state's bands, in r²SCAN+rVV10, touch or overlap only slightly, and that functional can close a real gap."]}, "run_times": {"this_property": ["r²SCAN+rVV10 single point with independent-particle optics (5 atoms, 320 k-points, 80-point k-mesh for the optics, 72 bands, k·p interpolation between the k-points): 58 s on 4 vCPUs (Intel Xeon)."]}}